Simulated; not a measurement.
{"formula": "EuMgPb", "space_group": "Pnma", "property": "surface energy and work function", "of": {"face": "(0 0 1)", "termination": "Eu, with Pb at 0.74 Å beneath it as cut"}, "method": {"name": "r²SCAN on a slab", "program": "dft", "known_error": "In our r²SCAN tests on four faces of Fe and Ni, work functions were 0.25 to 1.0 eV too low, and Fe's mean surface energy matched measurement; other magnets' are untested."}, "notes": ["The slab was started in the crystal's magnetic order, and no other was tried at the face.", "The surface stress is rough: in our test on one face of a metal, it went from 0.8 to 1.9 N/m with the mesh and the thickness.", "The moments are sizes, for each element's outermost atoms, however deep those lie. Each is within a sphere whose radius is about 0.4 of its atom's shortest bond, so a change in that bond at the face changes the value by that alone.", "The cut breaks 15.4 Eu–Mg (3.51 to 3.53 Å), 10.3 Eu–Pb (3.48 Å), 5.1 Eu–Eu (4.16 Å) and 5.1 Mg–Pb (3.07 Å) bonds per nm², for the two new faces together.", "The slab is bare and stoichiometric. A learned potential (PET-OMat) chose its cut and starting positions, from which r²SCAN relaxed it. A reconstruction may have been missed, and no other thickness was tried.", "The values leave out spin–orbit coupling.", "The remaining notes are on the crystal's structure and ground state.", "r²SCAN puts Eu's filled 4f levels too high, which narrows the gap of a compound of divalent Eu or closes it, and its volume can be 5% too small.", "r²SCAN can choose the wrong magnetic order in a metal."], "caution": "The crystal's structure or ground state is in some doubt; see the notes after the results.", "values": {"surface_energy_J_per_m2": 0.73, "work_function_eV": 2.82, "tensile_surface_stress_averaged_over_directions_N_per_m": 0.5, "outer_atoms_move_out_from_slab_middle_A": {"Eu": -0.1}, "moment_within_spheres_of_topmost_atoms_μB": {"Eu": 6.98}, "their_moment_within_spheres_in_the_crystal_μB": {"Eu": 6.92}}, "structure": {"cell": {"a": 8.039, "b": 4.851, "c": 8.963}, "sites": [["Eu", "4c", 0.0143, 0.25, 0.191], ["Mg", "4c", 0.1485, 0.25, 0.5661], ["Pb", "4c", 0.2697, 0.25, 0.8914]], "relaxed_in": "r²SCAN", "starting_structure": "a calculated one from the Materials Project", "slab": {"atoms": 24, "thickness_A": 17.9, "surface_cell": {"a": 4.85, "b": 8.04, "gamma": 90.0}}}, "ground_state": {"method": "r²SCAN", "program": "dft", "energy_above_hull_meV_per_atom": 0, "magnetic_order": "ferromagnetic", "kind_of_order_is_decided_in_this_method": false}, "notes_on_the_results": {"notes": ["The remaining notes are on the crystal's structure and ground state.", "The magnetic order is undecided, since the lowest states are too close to rank with confidence.", "Spin–orbit coupling takes the ground state's density of states at the Fermi level from 0.28 to 0.65 per eV per atom. So large a change may come from a sharp peak, and is then unreliable."]}, "run_times": {"this_property": ["The learned potential PET-OMat, first guess at the structure, which DFT may not use (12 atoms): 8 s on 4 vCPUs (Intel Xeon).", "The learned potential PET-OMat, screening and relaxations of candidate slabs, 3 runs (at most 96 atoms): from 30 s (1 face) to 3.2 min (13 faces) on 16 vCPUs, summing to 4.3 min.", "r²SCAN relaxation in a fixed cell, 3 runs (24 atoms, spin-polarised, cell with vacuum): from 68 s (24 k-points, 4 steps) to 98 s (40 k-points, 5 steps) on 16 vCPUs (AMD EPYC), summing to 4.4 min.", "r²SCAN single point, 6 runs (spin-polarised): from 49 s (12 atoms, 756 k-points) to 2.0 min (24 atoms, 84 k-points, cell with vacuum) on 16 vCPUs (AMD EPYC), summing to 8.6 min.", "Together these used 4.6 vCPU-hours.", "These runs were for 3 cuts of its faces together."]}}